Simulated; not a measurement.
{"formula": "BaZn2As2", "space_group": "Pnma", "property": "point defect", "of": {"defect": "Ba on Zn's site", "site": ["Zn", "4c", 0.048, 0.25, 0.6172]}, "method": {"name": "DD-RSH-CAM supercell at one k-point, with the atoms held where r²SCAN left them after a search in PBEsol, and corrected for its size", "program": "VASP 6.6.1, with our DFT code for the band gap and the permittivities, and pydefect 0.10.1 for the correction", "known_error": "This sort of defect wasn't checked systematically, but donors' levels deeper than 0.1 eV were 0.4 eV from measured ones on average, and anion vacancies' 0.2 eV."}, "notes": ["Those differ slightly, which adds to the error of any difference between the runs, and can by itself fail a check.", "An electron that might trap itself beside it wasn't sought. Only the nearest neighbours are listed, so longer bonds may be left out."], "caution": "Some of these results are doubtful; see the notes after them.", "structure": {"cell": {"a": 10.032, "b": 4.246, "c": 10.874}, "sites": [["Ba", "4c", 0.247, 0.25, 0.3262], ["Zn", "4c", 0.048, 0.25, 0.6172], ["Zn", "4c", 0.099, 0.25, 0.0505], ["As", "4c", 0.3504, 0.25, 0.0399], ["As", "4c", 0.4788, 0.25, 0.6595]], "relaxed_in": "r²SCAN", "starting_structure": "a measured one from the Crystallography Open Database"}, "values": {"host_band_gap_eV": 0.75, "stable_charges": [0], "transition_levels": []}, "ground_state": {"method": "r²SCAN", "program": "our DFT code", "energy_above_hull_meV_per_atom": 0, "magnetic_order": "none"}, "notes_on_the_results": {"notes": ["Charges from +2 to −2 were calculated, in a supercell of 60 atoms whose images lie 10.0 Å apart. There, at one mean-value k-point, away from Γ, VASP relaxed 16 defect structures with PBEsol, and then, with r²SCAN, the best at each charge that the defect held. A relaxation stops, often at its first step in the second functional, once it is predicted to gain under 4 meV more in the first or 8 meV in the second, and that gain is counted. One that runs out of steps may have up to 50 meV left. The size correction (after Kumagai and Oba) uses a static permittivity of 19 to 24 by axis, from our DFT code's perturbation theory with r²SCAN. That functional gives this crystal a direct gap of only 0.54 eV, so the permittivity is a rough one, from a coarse k-mesh that avoids the points of high symmetry. Of two sites it is on the one that is lowest at a charge of 0, by 0.33 eV in PBEsol. Its other charges were started only there, and on another site its levels may differ.", "VASP then ran DD-RSH-CAM on one of the defect's structures and on the perfect cell, with the atoms held. Those are the states that were stable in r²SCAN or might become so, and the hybrid hasn't tested any other charge. The valence-band top is the perfect cell's highest level, moved by r²SCAN's step from its k-point to the true top, and the gap of 0.8 eV is DD-RSH-CAM's by our DFT code. DD-RSH-CAM's share of exact exchange falls from 100% at short range to 8% at long range, which is the inverse of the crystal's electronic permittivity, and is half way between at 0.4 Å.", "The defect is neutral at every Fermi level, with no level found in the gap. No positive state was found to be stable in the gap. No negative state was found to be stable in the gap.", "Counting from the valence-band top, the study from r²SCAN's energies, in HSE06's gap of 0.8 eV, has no level in the gap.", "At a charge of 0, it has 4 As at 2.91 to 3.05 Å, where Zn had 4 As at 2.50 to 2.62 Å, and lies 0.3 Å off the site.", "The remaining notes are on the crystal's structure and ground state.", "Learned potentials relaxed some other structures of this formula and put them higher, and DFT didn't calculate them, so one may still be lower.", "At its size, the gap in r²SCAN is typically 20 to 40% too narrow, by our tests, and can be under half the real one."]}, "run_times": {"this_property": ["Our DFT code, r²SCAN DFPT permittivity and Born charges with their ground state (20 atoms, 84 k-points, further k-points of its own for the field's response): 9.5 min on 16 vCPUs (Intel Xeon).", "Our DFT code, RPA@r²SCAN dielectric matrix at one q-point with its ground state (20 atoms, 2 k-points, 1,932 empty bands, 150 eV screening cutoff): 1.8 min on 16 vCPUs (AMD EPYC).", "Our DFT code, DD-RSH-CAM single point (20 atoms, 32 k-points): 2.1 min on 32 vCPUs (Intel Xeon).", "Our DFT code, r²SCAN single point (20 atoms, 24 k-points): 17 s on 4 vCPUs (Intel Xeon 6975P-C).", "Our DFT code, HSE06 single point (20 atoms, 32 k-points): 1.8 min on 32 vCPUs (AMD EPYC).", "Our DFT code, r²SCAN single point with band energies (20 atoms, 63 k-points, bands at 4 k-points): 18 s on 4 vCPUs (AMD EPYC 9R45).", "Our DFT code, r²SCAN DFPT permittivity and Born charges with their ground state (20 atoms, 20 k-points): 46 s on one H100 GPU.", "Our DFT code, r²SCAN DFPT Γ-point phonons with their ground state (20 atoms, 20 k-points): 24 min on 16 vCPUs (AMD EPYC).", "pydefect, finite-size charge corrections, 12 runs: 2 to 3 s each on 4 vCPUs (AMD EPYC), summing to 33 s.", "Its runs, timed or not, include those on the perfect crystal, and the semilocal search for the defect's structures."]}}